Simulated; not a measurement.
{"material": "amorphous Ta₆₄Nb₂₇Si₉ oxide", "family": "optical oxide films and glasses", "design": {"base": "Ta", "second": "Nb", "second_percent": 27, "third": "Si", "third_percent": 9, "fourth": null, "fourth_percent": 0}, "nominal_atomic_percent": {"Nb": 7.81, "O": 71.06, "Si": 2.6, "Ta": 18.52}, "method": "One cell of this glass, which learned potentials quenched from the melt and DFT then relaxed. One cell's values scatter about the glass's. Springs kept the hot anions from pairing. So fast a quench leaves more disorder than a real glass has, and the composition may really crystallise or unmix. VASP then calculated the cells in r²SCAN+rVV10 at one k-point, without spin. A learned potential proposes how the ions follow a strain or a field, and directions in which it slides are pinned. That can leave one cell's modulus a fifth too high. The moduli are Voigt's averages, an upper bound. Neighbours are counted within 1.32 times the cation's usual distance to its three nearest anions, and their means are over the cations. The mean bond length averages each kind of bond's median. The formation energy is from the elements' crystals and molecules, with no correction. The electrons' responses are plain r²SCAN's. The spectrum is of independent electrons on a finer mesh, with the empty bands raised by HSE06's shift. Tauc's line is fitted where α is 30,000 to 200,000 per cm, and no gap is given where it ends well below the cells' lowest transitions. The index is at 633 nm, from ε∞ in a finite field, with that spectrum's dispersion.", "check_against_measurements": {"summary": "Against measurements on dense films and bulk glasses of oxides and oxynitrides, this method's mean error, and its root-mean-square error in a change, were: density 1% low and 5% (45 cases); Young's modulus 18% low and 21% (29 cases); index 1% high and 3% (34 cases); dielectric constant κ 3% low and 37% (76 cases); Tauc gap 13% low and 23% (31 cases, and 1 with no value). Over amorphous materials of all sorts, they were 1% high and 2% for 50 bond lengths, and 1% high and 13% for 53 coordination numbers. No formation energy or thermal conductivity was compared.", "properties": {"density": {"bar": "met", "least_change_taken_as_resolved": "12%"}, "Young's modulus": {"bar": "missed, with an error in a change of 21% (23% among films), against a bar of 11% and 64% for predicting no change", "least_change_taken_as_resolved": "26%"}, "refractive index": {"bar": "missed, with an error in a change of 4.1% among films, against a bar of 3.5% and 19% for predicting no change", "least_change_taken_as_resolved": "7%"}, "dielectric constant κ": {"bar": "missed, with an error in a change of 37% (45% among films), against a bar of 15% and 90% for predicting no change", "least_change_taken_as_resolved": "57%"}, "Tauc gap": {"bar": "missed, with an error in a change of 23%, against a bar of 9% and 39% for predicting no change", "least_change_taken_as_resolved": "26%"}, "mean bond length": {"bar": "missed, with an error in a change of 2.7% among films, against a bar of 2% and 22% for predicting no change", "least_change_taken_as_resolved": "4%"}, "mean coordination number": {"bar": "missed, with an error in a change of 13% (15% among films), against a bar of 10% and 69% for predicting no change", "least_change_taken_as_resolved": "17%"}}}, "atoms_in_the_cell": {"Nb": 8, "O": 71, "Si": 3, "Ta": 18}, "density_g_per_cm3": 6.111, "youngs_modulus_gpa": 89.711, "mean_coordination": 5.517, "mean_bond_length_angstrom": 1.938, "formation_energy_ev_per_atom": -2.972, "static_dielectric_constant": 18.694, "refractive_index": 2.075, "tauc_gap_ev": 4.297, "bulk_modulus_gpa": 67.002, "shear_modulus_gpa": 35.13, "electronic_dielectric_constant": 4.121, "hse06_gap_between_levels_at_gamma_ev": 4.188, "failures": [], "structure_from_the_learned_potential": {"cubic_cell_side_angstrom": 11.328, "positions_angstrom": {"Nb": [[10.722, 8.097, 1.64], [5.133, 9.182, 2.346], [5.466, 5.254, 7.542], [4.345, 8.369, 8.717], [2.209, 5.919, 7.612], [2.21, 6.753, 1.53], [7.71, 2.669, 0.733], [0.485, 9.626, 4.777]], "O": [[3.213, 8.333, 1.76], [8.674, 2.957, 7.733], [1.938, 10.537, 10.028], [7.236, 5.602, 8.622], [7.966, 4.574, 0.26], [9.833, 4.989, 7.621], [4.829, 0.223, 5.976], [7.497, 5.392, 3.053], [8.422, 0.137, 9.283], [9.312, 6.154, 9.846], [3.662, 5.174, 6.72], [3.697, 3.208, 0.04], [1.817, 6.594, 11.097], [10.672, 6.607, 0.514], [3.732, 8.76, 10.408], [2.109, 0.189, 1.163], [9.572, 5.937, 5.456], [10.511, 3.812, 4.226], [4.305, 2.669, 5.852], [2.594, 2.733, 2.309], [10.844, 11.284, 10.677], [7.823, 0.744, 6.563], [5.723, 0.992, 8.492], [2.224, 9.45, 5.597], [0.825, 5.789, 6.427], [7.954, 3.999, 5.407], [0.749, 7.078, 2.66], [4.82, 8.175, 6.544], [7.046, 7.085, 11.016], [8.888, 2.773, 2.251], [8.738, 7.559, 1.962], [6.913, 9.883, 2.385], [1.032, 4.285, 0.125], [3.931, 10.042, 7.939], [10.371, 3.981, 10.013], [4.616, 6.29, 8.852], [3.177, 5.33, 2.23], [0.235, 0.26, 8.179], [0.86, 8.976, 0.788], [6.007, 2.593, 1.203], [11.262, 1.699, 2.691], [7.752, 7.829, 4.466], [1.273, 1.739, 10.115], [8.79, 9.027, 10.234], [8.907, 7.702, 7.681], [6.779, 1.115, 4.16], [1.611, 4.805, 9.105], [2.606, 7.666, 7.954], [3.743, 0.663, 3.406], [9.335, 1.739, 4.672], [8.131, 0.778, 0.486], [6.247, 5.945, 5.934], [8.568, 10.559, 4.452], [5.846, 7.472, 2.116], [5.755, 3.456, 7.775], [4.661, 9.45, 4.104], [1.238, 10.521, 3.351], [4.424, 10.332, 1.035], [11.155, 8.273, 6.074], [10.415, 8.798, 3.554], [1.608, 1.464, 4.802], [5.449, 5.112, 1.098], [3.39, 2.976, 8.77], [7.707, 2.711, 9.953], [9.568, 9.862, 1.409], [4.995, 3.205, 3.446], [0.169, 6.841, 8.759], [2.564, 1.058, 7.296], [11.193, 2.705, 6.689], [11.124, 11.058, 5.671], [6.3, 8.425, 8.82]], "Si": [[0.771, 0.26, 9.674], [8.118, 0.681, 4.972], [10.045, 2.517, 3.363]], "Ta": [[6.993, 6.101, 1.258], [9.144, 10.717, 11.056], [8.67, 4.353, 9.249], [4.051, 9.719, 6.004], [1.79, 1.124, 2.864], [7.557, 1.418, 8.337], [4.275, 1.878, 7.561], [0.015, 5.648, 10.339], [7.735, 5.887, 4.807], [7.897, 7.587, 9.36], [10.505, 6.893, 7.091], [4.952, 1.545, 4.448], [0.842, 1.152, 6.512], [4.232, 3.745, 1.823], [2.191, 3.327, 10.307], [2.608, 9.883, 0.37], [9.714, 3.863, 6.022], [8.41, 9.07, 3.238]]}}, "structure_relaxed_by_dft": {"cubic_cell_side_angstrom": 11.236, "positions_angstrom": {"Nb": [[10.516, 8.187, 1.675], [4.998, 9.108, 2.221], [5.536, 5.106, 7.608], [4.441, 8.321, 8.603], [2.187, 5.864, 7.543], [1.947, 6.699, 1.407], [7.586, 2.684, 0.827], [0.693, 9.136, 4.418]], "O": [[3.101, 8.211, 1.597], [8.684, 3.048, 7.837], [1.941, 10.546, 9.855], [7.382, 5.672, 8.613], [7.945, 4.608, 0.226], [9.898, 5.022, 7.673], [4.998, 0.062, 5.786], [7.44, 5.292, 3.042], [8.214, 0.245, 9.272], [9.454, 6.237, 9.988], [3.698, 4.93, 6.952], [3.824, 3.382, 11.06], [1.931, 6.668, 10.805], [11.057, 6.449, 0.875], [3.758, 8.756, 10.232], [1.968, 0.117, 1.142], [9.479, 5.957, 5.46], [10.4, 3.789, 4.26], [4.197, 2.352, 6.195], [2.597, 2.676, 1.991], [10.692, 11.098, 10.522], [7.709, 0.978, 6.523], [5.61, 0.935, 8.502], [2.344, 8.807, 5.226], [0.893, 5.727, 6.28], [7.95, 3.914, 5.447], [0.795, 7.603, 2.908], [4.896, 8.231, 6.493], [6.952, 7.082, 10.908], [8.777, 2.924, 2.267], [8.639, 7.46, 1.859], [6.768, 9.835, 2.19], [1.201, 4.359, 0.184], [4.039, 10.14, 7.874], [10.432, 3.986, 10.011], [4.839, 6.356, 8.849], [3.016, 5.366, 2.087], [0.35, 0.502, 8.127], [0.734, 8.91, 0.647], [5.864, 2.588, 1.357], [11.131, 1.807, 2.49], [7.578, 7.704, 4.396], [1.054, 1.76, 10.432], [8.785, 8.952, 10.244], [8.952, 7.749, 7.682], [6.656, 1.384, 4.111], [1.661, 4.635, 8.979], [2.741, 7.601, 7.812], [3.616, 0.786, 3.478], [9.283, 1.524, 4.446], [8.032, 0.855, 0.621], [6.171, 5.81, 5.964], [8.088, 10.451, 4.523], [5.786, 7.418, 2.115], [6.075, 3.42, 7.992], [4.584, 9.399, 3.973], [1.277, 10.493, 3.344], [4.297, 10.311, 0.961], [11.132, 8.24, 5.989], [10.087, 8.829, 3.529], [1.397, 1.662, 4.631], [5.433, 5.121, 1.12], [2.963, 2.094, 8.663], [7.696, 2.723, 10.016], [9.392, 9.854, 1.446], [4.676, 3.378, 3.568], [0.355, 6.777, 8.621], [2.483, 0.126, 6.497], [10.955, 2.492, 6.561], [11.09, 10.669, 5.455], [6.384, 8.567, 8.733]], "Si": [[0.74, 0.378, 9.657], [7.927, 0.777, 4.925], [9.953, 2.541, 3.331]], "Ta": [[6.996, 6.128, 1.27], [8.966, 10.706, 10.919], [8.699, 4.377, 9.377], [3.971, 9.638, 5.842], [1.708, 1.187, 2.767], [7.359, 1.612, 8.301], [3.957, 0.996, 7.542], [0.137, 5.687, 10.286], [7.663, 5.764, 4.804], [7.86, 7.579, 9.291], [10.465, 6.887, 7.006], [4.821, 1.696, 4.512], [0.695, 0.856, 6.221], [4.192, 3.779, 1.754], [2.175, 3.239, 10.245], [2.521, 9.79, 0.278], [9.722, 3.846, 6.131], [8.155, 9.058, 3.255]]}}, "run_times": ["melt and quench on the learned potential PET-MAD-S 1.6, 6 runs (97 to 100 atoms): 4,033 to 11,527 s each on 4 vCPUs (AMD EPYC, Intel Xeon).", "r²SCAN+rVV10 relaxation in VASP, 6 runs (97 to 100 atoms): 725 to 2,838 s each on 16 vCPUs (AMD EPYC, Intel Xeon).", "r²SCAN response to a field in VASP, 4 runs (97 to 100 atoms): 1,332 to 3,751 s each on 16 vCPUs (AMD EPYC, Intel Xeon).", "r²SCAN+rVV10 force constants in VASP, 4 runs (97 to 100 atoms): 517 to 873 s each on 16 vCPUs (AMD EPYC, Intel Xeon).", "r²SCAN+rVV10 elastic constants in VASP, 6 runs (97 to 100 atoms): 805 to 1,284 s each on 16 vCPUs (AMD EPYC, Intel Xeon).", "HSE06 levels in VASP, 4 runs (97 to 100 atoms): 195 to 407 s each on 16 vCPUs (AMD EPYC, Intel Xeon).", "r²SCAN optical spectrum in VASP, 4 runs (97 to 100 atoms): 756 to 1,212 s each on 16 vCPUs (AMD EPYC, Intel Xeon).", "r²SCAN response to a field in VASP (again, by damped steps, as the Born charges had missed their sum rule) (97 atoms): 3,098 s on 16 vCPUs (Intel Xeon)."]}